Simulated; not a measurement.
{"formula": "Na2S", "space_group": "Fm-3m", "property": "the elastic constants, and the bulk, shear and Young's moduli", "method": {"name": "small strains, starting from the crystal as relaxed in PBE", "program": "our DFT code", "run_in": "PBE", "as_run": ["Our DFT code strained the relaxed crystal, in PBE."], "in_general": "The cell is strained slightly along each independent direction, its atoms are relaxed, and the elastic constants are read from the stresses, in the ground state's own method and magnetic order. The moduli are Hill's means for a dense polycrystal at 0 K. They say how a perfect crystal gives at first, and nothing of when it yields or breaks. Our DFT code, VASP or ABINIT gives the forces and stresses, and our own scripts fit the constants to them. Outside our DFT code they also relax the atoms, and they correct VASP's stress for its cutoff."}, "notes": ["Our DFT code strained the relaxed crystal, in PBE."], "structure": {"cell": {"a": 6.567}, "sites": [["Na", "8c", 0.25, 0.25, 0.25], ["S", "4a", 0, 0, 0]], "relaxed_in": "PBE", "starting_structure": "a measured one from the Crystallography Open Database"}, "values": {"bulk_modulus_in_GPa": 28, "shear_modulus_in_GPa": 18, "Young's_modulus_in_GPa": 45}, "notes_on_the_results": {"notes": ["Elastic constants in GPa (atoms relaxed under strains of about 1%): C₁₁ = 53.8, C₁₂ = 15.3, C₄₄ = 17.4.", "A polycrystal, by Hill's mean: bulk modulus 28.2 GPa, shear modulus 18.1 GPa, Young's modulus 44.7 GPa, Poisson's ratio 0.24."]}, "run_times": {"this_calculation": ["Our DFT code, PBE relaxation in a fixed cell for the elastic constants, 2 runs (3 atoms, 7×7×7 k-mesh, 3 steps): 5 s each on 4 vCPUs (Intel Xeon)."]}}